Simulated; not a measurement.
{"formula": "Y2Al3Si4", "space_group": "Cmce", "property": "electric field gradients and quadrupole couplings", "method": {"name": "r²SCAN", "program": "dft", "known_error": "In our tests on 74 crystals, 83 quadrupole couplings of various elements lay typically 10% from the measured ones, and within 25% four times in five, though small ones can be far off."}, "notes": ["The gradients are for atoms at rest. Vzz is the tensor's principal value of largest size. A coupling is the size of eQVzz/h, for the isotope's tabulated quadrupole moment Q (Stone, IAEA, INDC(NDS)-0833, 2021). A site's number counts its element's sites in the structure's order."], "caution": "Some of these results are doubtful; see the notes after them.", "values": {"sites": {"Y": {"Vzz_1e21_V_per_m2": 0.76, "asymmetry": 0.15}, "Al1": {"Vzz_1e21_V_per_m2": 2.48, "asymmetry": 0.55, "Vzz_axis": "at 85° to its shortest bond (to Si)", "isotope": "27Al", "quadrupole_coupling_size_MHz": 8.8, "highest_NQR_line_MHz": 2.51}, "Al2": {"Vzz_1e21_V_per_m2": 2.14, "asymmetry": 0.9, "Vzz_axis": "at 90° to its shortest bond (to Si)", "isotope": "27Al", "quadrupole_coupling_size_MHz": 7.59, "highest_NQR_line_MHz": 2.04}, "Si1": {"Vzz_1e21_V_per_m2": 3.51, "asymmetry": 0.04}, "Si2": {"Vzz_1e21_V_per_m2": 2.71, "asymmetry": 0.16}}}, "structure": {"cell": {"a": 5.8, "b": 14.637, "c": 7.712}, "sites": [["Y", "8f", 0, 0.1136, 0.4175], ["Al", "4a", 0, 0, 0], ["Al", "8e", 0.25, 0.2836, 0.25], ["Si", "8e", 0.25, 0.4531, 0.25], ["Si", "8f", 0, 0.1863, 0.0508]], "relaxed_in": "r²SCAN", "starting_structure": "a calculated one from the Alexandria database"}, "ground_state": {"method": "r²SCAN", "program": "dft", "energy_above_hull_meV_per_atom": 74, "magnetic_order": "none"}, "notes_on_the_results": {"notes": ["By Löwdin's projections, Al1's p orbital along the axis of Vzz holds 0.64 electrons, and the two across it 0.72 each on average; Al2's p orbital along the axis of Vzz holds 0.64 electrons, and the two across it 0.72 each on average. These counts move charge from anions to cations, so they compare only between sites with like neighbours, and to about 0.03 electron. In our tests an imbalance of under 0.2 electron followed the gradient poorly.", "At Y, Si1 and Si2, a coarser mesh of k-points may change the gradient by up to a quarter, or by 0.04 × 10²¹ V/m² where it is small.", "Where the asymmetry is near 1, Vzz's sign and axis say little."]}, "run_times": {"this_property": ["r²SCAN single point with electric field gradients, 2 runs (18 atoms): 8 s (300 k-points) and 13 s (672 k-points) on 16 vCPUs (AMD EPYC).", "r²SCAN single point (18 atoms, 300 k-points): 13 s on 16 vCPUs (AMD EPYC).", "Together these used 9.1 vCPU-minutes."]}}